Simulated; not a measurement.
{"subject": "Diffusion of Zn in place of Si, with one Si vacancy, along the (101) twin boundary of NiSi (MnP type)", "series": ["Vacancies, alone or with a guest, diffusing along the (101) twin boundary of NiSi (MnP type), in which the moving element changes", "Diffusion of Zn in place of Si, with one Si vacancy, along grain boundaries of NiSi (MnP type), in which the boundary changes"], "method": "Plane-wave PAW r²SCAN, at a cutoff of 480 eV, with no spin–orbit coupling, zero-point energy, tunnelling or entropy. The periodic cell has 224 sites and one defect, 10.1 Å from its images. Its size is fixed, as are the atoms at its second boundary, 13.3 Å away. The perfect crystal's cell has 96 sites, and meshes that are about as dense. A learned potential proposed the defect's forms and the hops between them, some of several atoms at once, within about 4.5 Å of the boundary. An optimiser of ours then relaxed on r²SCAN's forces the forms that might be lowest, and the forms and saddles of the lowest routes, aiming at 0.03 eV/Å, on 4 k-points and with a Gaussian smearing of 0.25 eV. Those runs had no spin. It passed by those of the host's hops that the potential, corrected by the case's DFT results, put about 0.3 eV or more under their route's top. For some lesser hop it found only a path that stays under the route's top, and no saddle. Hops in which atoms pass from site to site in a ring round the cell, or that take an antisite about half its width from the rest of the defect, were left out. Each relaxed hop was traced from end to end, in steps that move no atom by more than about 1 Å, so a short one may have no points but its ends and its top. No frequencies were calculated. Each energy is a single point on 21 k-points, with a search for lower electronic states, extrapolated from a smearing of 0.15 eV. There the program solves a few k-points and interpolates to the rest, and the search's trials take a coarser mesh. The other methods are such single points on r²SCAN's deciding structures, on 21 k-points, scaled to their own volume of NiSi: PBEsol (360 eV, lengths × 0.9978) and RPBE (360 eV, lengths × 1.0162). Lengths, charges and moments are r²SCAN's. A route is a chain of hops that carries Zn on without end, at least partly along the named direction, and its migration barrier is its highest point over that defect's lowest form. A guest and its vacancy or extra atom travel together, within about half the cell's width, so routes on which they part are left out. Of the host's atoms only Si was sent from site to site, so forms and routes with antisites weren't sought, though any that turned up count. They could raise or lower the barrier. Each migration barrier counts from the lowest state in its own cell, so where the boundary binds the mover it can have a higher one than the crystal and still carry more.", "known_errors": "In random cases without a gap, a second search, twice as hard and on another potential, changed the easiest direction's value by 0.03 eV on average (2% of the mean value), and by over 0.1 eV in 4 of 32, and the other direction's by 0.02 eV on average (1% of the mean value), and by over 0.1 eV in 3 of 32. In tests, mostly of metals' grain boundaries, a new search in a cell of about twice the area changed the easiest direction's value by 0.15 eV on average (8% of the mean value), and by over 0.1 eV in 7 of 12, and the other direction's by 0.13 eV on average (6% of the mean value), and by over 0.1 eV in 3 of 11. One ordered boundary or interface at 0 K isn't a real one, which is more disordered and has many routes. ", "lab_check": "Too few measurements could be compared to pass or fail our migration barriers in conducting compounds. The mean error of r²SCAN was 1.56 eV for 3 loosely measured activation energies of guests in films of TiN (205% of their size, with all of ours too high). Such measurements disagree widely, and a film may have open gaps between its grains.", "clean_boundary": {"method": "r²SCAN", "crystal": "MnP type", "disorientation_deg": 85.01, "energy_J_m2": 0.573, "excess_volume_A": 0.15, "roomiest_hole_radius_A": 2.06, "roomiest_hole_radius_in_the_bulk_A": 1.93, "repeat_in_coincidence_cells": 2, "found_by": "A search of 978 trials on interatomic potentials, ranked by the learned PET-MAD, varied the grains' slide, the boundary's number of atoms and its repeat, at the crystal's composition. r²SCAN relaxed the lowest candidates, and this is the lowest of those that ended soundly, or the simplest that ties with it."}, "doubts": ["Some of these results are doubtful; see the notes after them."], "in_the_perfect_crystal": [{"defect": "Zn in place of Si, with one Si vacancy", "searched": {"PET-MAD": {"starts": 53, "forms": 33, "paths": 273}, "r²SCAN": {"forms": 19, "paths": 3, "further_tops_looked_at": 5}}, "forms": [{"form": "A", "Zn": {"neighbours_A": {"Ni": [2.39, 2.41, 2.41, 2.44, 2.45, 2.49], "Si": [2.66, 2.66]}, "next_atom_beyond_those_A": 3.04, "Voronoi_volume_A3": 13.2, "from_the_nearest_Si_site_A": 0.1, "Bader_charge_e": 0.34}, "emptiest_Si_site_before_it_was_emptied": {"neighbours_A": {"Ni": [2.26, 2.31, 2.31, 2.36, 2.39, 2.39], "Si": [2.65, 2.65]}, "next_atom_beyond_those_A": 3.16, "Voronoi_volume_A3": 12.3}, "nearest_atom_to_that_site_now_A": 2.25, "Zn_to_that_A": 5.18, "over_the_lowest_form_eV": {"r²SCAN": 0.0}}, {"form": "B", "Zn": {"neighbours_A": {"Ni": [2.38, 2.4, 2.41, 2.45, 2.46, 2.49], "Si": [2.65, 2.7]}, "next_atom_beyond_those_A": 3.05, "Voronoi_volume_A3": 13.3, "from_the_nearest_Si_site_A": 0.08, "Bader_charge_e": 0.34}, "emptiest_Si_site_before_it_was_emptied": {"neighbours_A": {"Ni": [2.26, 2.31, 2.31, 2.36, 2.39, 2.39], "Si": [2.65, 2.65]}, "next_atom_beyond_those_A": 3.16, "Voronoi_volume_A3": 12.3}, "nearest_atom_to_that_site_now_A": 2.24, "Zn_to_that_A": 5.66, "over_the_lowest_form_eV": {"r²SCAN": 0.02}}, {"form": "C", "Zn": {"neighbours_A": {"Ni": [2.38, 2.41, 2.41, 2.44, 2.44, 2.5], "Si": [2.65, 2.65]}, "next_atom_beyond_those_A": 3.03, "Voronoi_volume_A3": 13.2, "from_the_nearest_Si_site_A": 0.1, "Bader_charge_e": 0.34}, "emptiest_Si_site_before_it_was_emptied": {"neighbours_A": {"Ni": [2.26, 2.31, 2.31, 2.36, 2.39, 2.39], "Si": [2.65, 2.65]}, "next_atom_beyond_those_A": 3.16, "Voronoi_volume_A3": 12.3}, "nearest_atom_to_that_site_now_A": 2.26, "Zn_to_that_A": 5.73, "over_the_lowest_form_eV": {"r²SCAN": 0.06}}, {"form": "D", "Zn": {"neighbours_A": {"Ni": [2.36, 2.41, 2.43, 2.44, 2.45, 2.58], "Si": [2.58]}, "next_atom_beyond_those_A": 2.96, "Voronoi_volume_A3": 14.4, "from_the_nearest_Si_site_A": 0.16, "Bader_charge_e": 0.34}, "emptiest_Si_site_before_it_was_emptied": {"neighbours_A": {"Ni": [2.26, 2.31, 2.31, 2.36, 2.39, 2.39], "Si": [2.65, 2.65]}, "next_atom_beyond_those_A": 3.16, "Voronoi_volume_A3": 12.3}, "nearest_atom_to_that_site_now_A": 2.26, "Zn_to_that_A": 2.5, "over_the_lowest_form_eV": {"r²SCAN": 0.16}}, {"form": "E", "Zn": {"neighbours_A": {"Ni": [2.36, 2.42, 2.42, 2.44, 2.46, 2.46], "Si": [2.64, 2.65]}, "next_atom_beyond_those_A": 3.04, "Voronoi_volume_A3": 13.3, "from_the_nearest_Si_site_A": 0.06, "Bader_charge_e": 0.32}, "emptiest_Si_site_before_it_was_emptied": {"neighbours_A": {"Ni": [2.26, 2.31, 2.31, 2.36, 2.39, 2.39], "Si": [2.65, 2.65]}, "next_atom_beyond_those_A": 3.16, "Voronoi_volume_A3": 12.3}, "nearest_atom_to_that_site_now_A": 2.26, "Zn_to_that_A": 3.37, "over_the_lowest_form_eV": {"r²SCAN": 0.18}}, {"form": "F", "Zn": {"neighbours_A": {"Ni": [2.39, 2.39, 2.39, 2.41, 2.46, 2.51], "Si": [2.59, 2.66]}, "next_atom_beyond_those_A": 3.03, "Voronoi_volume_A3": 13.1, "from_the_nearest_Si_site_A": 0.11, "Bader_charge_e": 0.32}, "emptiest_Si_site_before_it_was_emptied": {"neighbours_A": {"Ni": [2.26, 2.31, 2.31, 2.36, 2.39, 2.39], "Si": [2.65, 2.65]}, "next_atom_beyond_those_A": 3.16, "Voronoi_volume_A3": 12.3}, "nearest_atom_to_that_site_now_A": 2.26, "Zn_to_that_A": 3.32, "over_the_lowest_form_eV": {"r²SCAN": 0.2}}], "main_hops": [{"hop": 1, "between_forms": ["D", "D"], "atoms_that_move_A": [["Zn", 2.35]], "Zn_at_the_top": {"neighbours_A": {"Ni": [2.24, 2.24]}, "next_atom_beyond_those_A": 2.64, "Voronoi_volume_A3": 15.3, "Bader_charge_e": 0.39}, "top_over_its_two_ends_eV": {"r²SCAN": [0.43, 0.43]}, "top_over_the_lowest_form_eV": {"r²SCAN": 0.59}}, {"hop": 2, "between_forms": ["E", "F"], "atoms_that_move_A": [["Si", 3.22]], "Si_at_the_top": {"neighbours_A": {"Ni": [2.16, 2.18, 2.2, 2.3], "Si": [2.29], "Zn": [2.52]}, "next_atom_beyond_those_A": 2.89, "Voronoi_volume_A3": 12.8, "Bader_charge_e": 0.42}, "top_over_its_two_ends_eV": {"r²SCAN": [1.19, 1.17]}, "top_over_the_lowest_form_eV": {"r²SCAN": 1.37}}], "lowest_route_in_any_direction": {"hops_in_a_repeat": 14, "repeat_A": 3.35, "highest_hop": 2, "migration_barrier_eV": {"r²SCAN": 1.37, "PBEsol": 1.44, "RPBE": 1.27}}}], "at_the_boundary": [{"defect": "Zn in place of Si, with one Si vacancy", "searched": {"PET-MAD": {"starts": 284, "forms": 399, "paths": 1168}, "r²SCAN": {"forms": 84, "paths": 37, "further_tops_looked_at": 36}}, "forms": [{"form": "A", "Zn": {"height_A": 0.27, "neighbours_A": {"Ni": [2.4, 2.41, 2.46, 2.47, 2.48, 2.94], "Si": [2.68, 2.69]}, "next_atom_beyond_those_A": 3.01, "Voronoi_volume_A3": 14.5, "from_the_nearest_Si_site_A": 0.11, "Bader_charge_e": 0.39}, "emptiest_Si_site_before_it_was_emptied": {"height_A": 3.19, "neighbours_A": {"Ni": [2.31, 2.35, 2.35, 2.39, 2.4, 2.4], "Si": [2.63, 2.63]}, "next_atom_beyond_those_A": 2.9, "Voronoi_volume_A3": 12.6}, "nearest_atom_to_that_site_now_A": 2.34, "Zn_to_that_A": 5.63, "over_the_lowest_form_eV": {"r²SCAN": 0.0}}, {"form": "B", "Zn": {"height_A": 1.83, "neighbours_A": {"Ni": [2.4, 2.4, 2.42, 2.46, 2.48], "Si": [2.59, 2.63, 2.67]}, "next_atom_beyond_those_A": 2.94, "Voronoi_volume_A3": 13.9, "from_the_nearest_Si_site_A": 0.01, "Bader_charge_e": 0.37}, "emptiest_Si_site_before_it_was_emptied": {"height_A": 3.19, "neighbours_A": {"Ni": [2.31, 2.35, 2.35, 2.39, 2.4, 2.4], "Si": [2.63, 2.63]}, "next_atom_beyond_those_A": 2.9, "Voronoi_volume_A3": 12.6}, "nearest_atom_to_that_site_now_A": 2.34, "Zn_to_that_A": 7.21, "over_the_lowest_form_eV": {"r²SCAN": 0.05}}, {"form": "C", "Zn": {"height_A": 0.17, "neighbours_A": {"Ni": [2.46, 2.47, 2.49, 2.52, 2.57], "Si": [2.48, 2.71]}, "next_atom_beyond_those_A": 3.03, "Voronoi_volume_A3": 15.4, "from_the_nearest_Si_site_A": 1.18, "Bader_charge_e": 0.38}, "antisites": ["Ni on Si, 3.3 Å from the empty site"], "atoms_between_sites": ["Si", "Zn"], "element_of_the_empty_site": "Si", "emptiest_Si_site_before_it_was_emptied": {"height_A": 1.82, "neighbours_A": {"Ni": [2.29, 2.31, 2.32, 2.32, 2.44], "Si": [2.66, 2.67, 2.71]}, "next_atom_beyond_those_A": 2.93, "Voronoi_volume_A3": 13.4}, "nearest_atom_to_that_site_now_A": 0.58, "Zn_to_that_A": 2.89, "host_atoms_well_off_their_sites": 2, "over_the_lowest_form_eV": {"r²SCAN": 0.1}}, {"form": "D", "Zn": {"height_A": 1.83, "neighbours_A": {"Ni": [2.38, 2.39, 2.42, 2.46, 2.49], "Si": [2.63, 2.63, 2.68, 2.93]}, "next_atom_beyond_those_A": 3.15, "Voronoi_volume_A3": 13.9, "from_the_nearest_Si_site_A": 0.01, "Bader_charge_e": 0.37}, "emptiest_Si_site_before_it_was_emptied": {"height_A": 1.82, "neighbours_A": {"Ni": [2.29, 2.32, 2.32, 2.32, 2.44], "Si": [2.66, 2.67, 2.71]}, "next_atom_beyond_those_A": 2.93, "Voronoi_volume_A3": 13.4}, "nearest_atom_to_that_site_now_A": 2.28, "Zn_to_that_A": 5.26, "over_the_lowest_form_eV": {"r²SCAN": 0.4}}, {"form": "E", "Zn": {"height_A": 0.26, "neighbours_A": {"Ni": [2.37, 2.41, 2.43, 2.49, 2.51], "Si": [2.63]}, "next_atom_beyond_those_A": 2.91, "Voronoi_volume_A3": 15.1, "from_the_nearest_Si_site_A": 0.12, "Bader_charge_e": 0.32}, "emptiest_Si_site_before_it_was_emptied": {"height_A": 1.82, "neighbours_A": {"Ni": [2.29, 2.32, 2.32, 2.32, 2.44], "Si": [2.66, 2.67, 2.71]}, "next_atom_beyond_those_A": 2.93, "Voronoi_volume_A3": 13.4}, "nearest_atom_to_that_site_now_A": 2.28, "Zn_to_that_A": 2.68, "over_the_lowest_form_eV": {"r²SCAN": 0.44}}, {"form": "F", "Zn": {"height_A": 2.56, "neighbours_A": {"Ni": [2.4, 2.41, 2.41, 2.42, 2.42, 2.46], "Si": [2.63, 2.65]}, "next_atom_beyond_those_A": 3.05, "Voronoi_volume_A3": 13.0, "from_the_nearest_Si_site_A": 0.05, "Bader_charge_e": 0.36}, "emptiest_Si_site_before_it_was_emptied": {"height_A": 1.82, "neighbours_A": {"Ni": [2.29, 2.32, 2.32, 2.32, 2.44], "Si": [2.66, 2.67, 2.71]}, "next_atom_beyond_those_A": 2.93, "Voronoi_volume_A3": 13.4}, "nearest_atom_to_that_site_now_A": 2.16, "Zn_to_that_A": 4.44, "over_the_lowest_form_eV": {"r²SCAN": 0.5}}, {"form": "G", "Zn": {"height_A": 1.76, "neighbours_A": {"Ni": [2.35, 2.41, 2.43, 2.47, 2.55], "Si": [2.59, 2.78, 2.85]}, "next_atom_beyond_those_A": 3.14, "Voronoi_volume_A3": 15.0, "from_the_nearest_Si_site_A": 0.11, "Bader_charge_e": 0.34}, "emptiest_Si_site_before_it_was_emptied": {"height_A": 0.21, "neighbours_A": {"Ni": [2.29, 2.31, 2.31, 2.36, 2.37], "Si": [2.67, 2.67]}, "next_atom_beyond_those_A": 3.08, "Voronoi_volume_A3": 13.5}, "nearest_atom_to_that_site_now_A": 2.33, "Zn_to_that_A": 2.57, "over_the_lowest_form_eV": {"r²SCAN": 0.66}}, {"form": "H", "Zn": {"height_A": 2.37, "neighbours_A": {"Ni": [2.41, 2.41, 2.41, 2.46, 2.49, 2.5], "Si": [2.65, 2.67]}, "next_atom_beyond_those_A": 3.06, "Voronoi_volume_A3": 13.6, "from_the_nearest_Si_site_A": 0.22, "Bader_charge_e": 0.35}, "emptiest_Si_site_before_it_was_emptied": {"height_A": 1.82, "neighbours_A": {"Ni": [2.29, 2.32, 2.32, 2.32, 2.44], "Si": [2.66, 2.67, 2.71]}, "next_atom_beyond_those_A": 2.93, "Voronoi_volume_A3": 13.4}, "nearest_atom_to_that_site_now_A": 1.98, "Zn_to_that_A": 4.25, "host_atoms_well_off_their_sites": 1, "over_the_lowest_form_eV": {"r²SCAN": 0.68}}, {"form": "I", "Zn": {"height_A": 0.66, "neighbours_A": {"Ni": [2.36, 2.43, 2.59, 2.68, 2.79, 2.94], "Si": [2.51, 2.66, 2.74]}, "next_atom_beyond_those_A": 3.21, "Voronoi_volume_A3": 16.1, "from_the_nearest_Si_site_A": 1.82, "Bader_charge_e": 0.32}, "antisites": ["Zn on Ni, 2.3 Å from the empty site"], "atoms_between_sites": ["Ni", "Ni", "Si", "Si"], "element_of_the_empty_site": "Si", "emptiest_Si_site_before_it_was_emptied": {"height_A": 1.82, "neighbours_A": {"Ni": [2.29, 2.32, 2.32, 2.32, 2.44], "Si": [2.66, 2.67, 2.71]}, "next_atom_beyond_those_A": 2.93, "Voronoi_volume_A3": 13.4}, "nearest_atom_to_that_site_now_A": 2.16, "Zn_to_that_A": 2.59, "host_atoms_well_off_their_sites": 2, "over_the_lowest_form_eV": {"r²SCAN": 0.82}}, {"form": "J", "Zn": {"height_A": 2.56, "neighbours_A": {"Ni": [2.38, 2.42, 2.42, 2.43, 2.43, 2.44], "Si": [2.59, 2.63]}, "next_atom_beyond_those_A": 3.09, "Voronoi_volume_A3": 13.2, "from_the_nearest_Si_site_A": 0.04, "Bader_charge_e": 0.3}, "emptiest_Si_site_before_it_was_emptied": {"height_A": 0.21, "neighbours_A": {"Ni": [2.29, 2.31, 2.31, 2.36, 2.37], "Si": [2.67, 2.67]}, "next_atom_beyond_those_A": 3.08, "Voronoi_volume_A3": 13.5}, "nearest_atom_to_that_site_now_A": 2.27, "Zn_to_that_A": 3.1, "over_the_lowest_form_eV": {"r²SCAN": 0.85}}, {"form": "K", "Zn": {"height_A": 1.82, "neighbours_A": {"Ni": [2.38, 2.4, 2.43, 2.47, 2.49], "Si": [2.62, 2.68, 2.69, 2.95]}, "next_atom_beyond_those_A": 3.14, "Voronoi_volume_A3": 14.1, "from_the_nearest_Si_site_A": 0.02, "Bader_charge_e": 0.37}, "emptiest_Si_site_before_it_was_emptied": {"height_A": 1.82, "neighbours_A": {"Ni": [2.29, 2.31, 2.32, 2.32, 2.44], "Si": [2.66, 2.67, 2.71]}, "next_atom_beyond_those_A": 2.93, "Voronoi_volume_A3": 13.4}, "nearest_atom_to_that_site_now_A": 1.84, "Zn_to_that_A": 6.2, "host_atoms_well_off_their_sites": 1, "over_the_lowest_form_eV": {"r²SCAN": 0.85}}], "main_hops": [{"hop": 1, "between_forms": ["G", "E"], "atoms_that_move_A": [["Zn", 2.58]], "Zn_at_the_top": {"height_A": 1.17, "neighbours_A": {"Ni": [2.26, 2.32, 2.37], "Si": [2.48]}, "next_atom_beyond_those_A": 2.78, "Voronoi_volume_A3": 16.7, "Bader_charge_e": 0.33}, "top_over_its_two_ends_eV": {"r²SCAN": [0.37, 0.59]}, "top_over_the_lowest_form_eV": {"r²SCAN": 1.04}}, {"hop": 2, "between_forms": ["one that isn't listed", "one that isn't listed"], "atoms_that_move_A": [["Si", 1.79]], "Si_at_the_top": {"height_A": 1.72, "neighbours_A": {"Ni": [2.2, 2.24, 2.27, 2.55, 2.83], "Si": [2.51, 2.72, 2.75, 2.76]}, "next_atom_beyond_those_A": 3.18, "Voronoi_volume_A3": 14.0, "Bader_charge_e": 0.46}, "top_over_the_lowest_form_eV": {"r²SCAN": 1.18}}, {"hop": 3, "between_forms": ["one that isn't listed", "D"], "atoms_that_move_A": [["Si", 2.52]], "Si_at_the_top": {"height_A": 0.55, "neighbours_A": {"Ni": [2.11, 2.12, 2.37, 2.4], "Si": [2.54]}, "next_atom_beyond_those_A": 2.85, "Voronoi_volume_A3": 15.7, "Bader_charge_e": 0.72}, "top_over_the_lowest_form_eV": {"r²SCAN": 1.19}}, {"hop": 4, "between_forms": ["K", "one that isn't listed"], "atoms_that_move_A": [["Si", 1.68], ["Si", 1.26]], "Si_at_the_top": {"height_A": 1.62, "neighbours_A": {"Ni": [2.27, 2.35, 2.36, 2.38, 2.54, 2.88], "Si": [2.55, 2.57, 2.58, 2.67]}, "next_atom_beyond_those_A": 3.11, "Voronoi_volume_A3": 13.5, "Bader_charge_e": 0.37}, "top_over_the_lowest_form_eV": {"r²SCAN": 1.2}}, {"hop": 5, "between_forms": ["D", "K"], "atoms_that_move_A": [["Si", 1.8]], "Si_at_the_top": {"height_A": 1.72, "neighbours_A": {"Ni": [2.2, 2.24, 2.27, 2.55, 2.83], "Si": [2.51, 2.72, 2.75, 2.76]}, "next_atom_beyond_those_A": 3.19, "Voronoi_volume_A3": 14.0, "Bader_charge_e": 0.46}, "top_over_its_two_ends_eV": {"r²SCAN": [0.8, 0.34]}, "top_over_the_lowest_form_eV": {"r²SCAN": 1.2}}, {"hop": 6, "between_forms": ["I", "F"], "atoms_that_move_A": [["Zn", 1.94], ["Ni", 1.51], ["Si", 1.08]], "Zn_at_the_top": {"height_A": 2.03, "neighbours_A": {"Ni": [2.36, 2.4, 2.41]}, "next_atom_beyond_those_A": 2.65, "Voronoi_volume_A3": 14.6, "Bader_charge_e": 0.35}, "top_over_its_two_ends_eV": {"r²SCAN": [0.54, 0.85]}, "top_over_the_lowest_form_eV": {"r²SCAN": 1.36}}, {"hop": 7, "between_forms": ["one that isn't listed", "one that isn't listed"], "atoms_that_move_A": [["Si", 3.99]], "Si_at_the_top": {"height_A": 1.44, "neighbours_A": {"Ni": [2.15, 2.27, 2.28, 2.7], "Si": [2.45, 2.74], "Zn": [2.47]}, "next_atom_beyond_those_A": 2.84, "Voronoi_volume_A3": 13.8, "Bader_charge_e": 0.39}, "top_over_the_lowest_form_eV": {"r²SCAN": 1.41}}, {"hop": 8, "between_forms": ["J", "H"], "atoms_that_move_A": [["Si", 2.21]], "Si_at_the_top": {"height_A": 1.19, "neighbours_A": {"Ni": [2.12, 2.18, 2.27]}, "next_atom_beyond_those_A": 2.56, "Voronoi_volume_A3": 16.0, "Bader_charge_e": 0.63}, "top_over_its_two_ends_eV": {"r²SCAN": [0.61, 0.77]}, "top_over_the_lowest_form_eV": {"r²SCAN": 1.46}}, {"hop": 9, "between_forms": ["one that isn't listed", "one that isn't listed"], "atoms_that_move_A": [["Ni", 1.62], ["Si", 0.93]], "Ni_at_the_top": {"height_A": 0.19, "neighbours_A": {"Si": [2.23, 2.3, 2.64], "Zn": [2.29], "Ni": [2.47, 2.62, 2.7, 2.81]}, "next_atom_beyond_those_A": 2.91, "Voronoi_volume_A3": 14.1, "Bader_charge_e": -0.25}, "top_over_the_lowest_form_eV": {"r²SCAN": 1.49}}], "lowest_route_along_[010]": {"hops_in_a_repeat": 22, "repeat_A": {"[010]": 6.69, "[-101]": 0.0}, "highest_hop": 5, "migration_barrier_eV": {"r²SCAN": 1.2, "PBEsol": 1.21, "RPBE": 1.13}}, "lowest_route_along_[-101]": {"hops_in_a_repeat": 48, "repeat_A": {"[010]": 0.0, "[-101]": 7.56}, "highest_hop": 9, "migration_barrier_eV": {"r²SCAN": 1.49, "PBEsol": 1.45, "RPBE": 1.36}}}], "result": {"in the perfect crystal": {"migration_barrier_eV": {"r²SCAN": 1.37, "PBEsol": 1.44, "RPBE": 1.27}}, "along [010]": {"migration_barrier_eV": {"r²SCAN": 1.2, "PBEsol": 1.21, "RPBE": 1.13}}, "along [-101]": {"migration_barrier_eV": {"r²SCAN": 1.49, "PBEsol": 1.45, "RPBE": 1.36}}, "segregation_energy_eV_negative_if_bound": {"r²SCAN": 0.06, "PBEsol": 0.13, "RPBE": 0.03}, "easiest_top_over_the_lowest_state_in_the_perfect_crystal_eV": {"r²SCAN": 1.26, "PBEsol": 1.34, "RPBE": 1.16}, "easiest_direction_less_the_perfect_crystal_eV": {"r²SCAN": -0.17, "PBEsol": -0.23, "RPBE": -0.14}, "agreement": "The methods agree on the sign. In r²SCAN, PBEsol and RPBE the migration barrier is lower along the boundary. They span 0.09 eV, or 39% of the largest.", "with_the_segregation_energy_counted": {"about": "That difference plus the segregation energy is the change in the activation energy of the flux that this defect carries, while it's dilute and in equilibrium with the perfect crystal. A strongly bound one soon fills its sites, and then gains less. Another defect may carry more.", "easiest_direction_less_the_perfect_crystal_eV": {"r²SCAN": -0.11, "PBEsol": -0.1, "RPBE": -0.11}, "agreement": "The methods agree on the sign. In r²SCAN, PBEsol and RPBE that flux has a lower activation energy along the boundary. They span 0.01 eV, or 9% of the largest."}, "log10_rates": {"about": "The common logarithm of (kT/h) exp(−E/kT), per second, with that migration barrier as E. The prefactor is assumed, and entropies and correlation are left out, so it may be off by a few powers of ten. It's for a defect that is already there.", "at_100_C": {"easiest direction": {"r²SCAN": -3.3, "PBEsol": -3.5, "RPBE": -2.4, "spread": 1.1}, "perfect crystal": {"r²SCAN": -5.6, "PBEsol": -6.6, "RPBE": -4.3, "spread": 2.3}}, "at_400_C": {"easiest direction": {"r²SCAN": 4.2, "PBEsol": 4.1, "RPBE": 4.7, "spread": 0.6}, "perfect crystal": {"r²SCAN": 2.9, "PBEsol": 2.4, "RPBE": 3.6, "spread": 1.2}}}}, "structures": {"of": "Zn in place of Si, with one Si vacancy, at the boundary, relaxed in r²SCAN", "cell_A": [[6.6893, 7.5588, 0.0], [-6.6893, 7.5588, 0.0], [0.0, 0.0, 26.6576]], "boundary_at_z_A": 13.33, "symbols": "Ni Ni Ni Ni Ni Ni Ni Ni Ni Ni Ni Ni Ni Ni Ni Ni Ni Ni Ni Ni Ni Ni Ni Ni Si Si Si Si Si Si Si Si Si Si Si Si Si Si Si Si Ni Ni Ni Ni Ni Ni Ni Ni Ni Ni Ni Ni Ni Ni Ni Ni Ni Ni Ni Ni Ni Ni Ni Ni Ni Ni Ni Ni Ni Ni Ni Ni Ni Ni Ni Ni Ni Ni Ni Ni Ni Ni Ni Ni Ni Ni Ni Ni Ni Ni Ni Ni Ni Ni Ni Ni Ni Ni Ni Ni Ni Ni Ni Ni Ni Ni Ni Ni Ni Ni Ni Ni Ni Ni Ni Ni Ni Ni Ni Ni Ni Ni Ni Ni Ni Ni Ni Ni Si Si Si Si Si Si Si Si Si Si Si Si Si Si Si Si Si Si Si Si Si Si Si Si Si Si Si Si Si Si Si Si Si Si Si Si Si Si Si Si Si Si Si Si Si Si Si Si Si Si Si Si Si Si Si Si Si Si Si Si Si Si Si Si Si Si Si Si Si Si Si Si Si Si Si Si Si Si Si Si Si Si Si Si Si Si Si Si Si Si Si Si Si Si Zn", "lowest_form_A": [[0.57, 6.38, 0.34], [4.44, 6.38, 0.34], [0.96, 4.14, 1.7], [4.05, 4.14, 1.7], [2.51, 0.21, 1.78], [5.85, 0.26, 1.91], [5.85, 4.04, 24.75], [2.51, 3.99, 24.88], [0.96, 0.36, 24.96], [4.05, 0.36, 24.96], [4.44, 2.61, 26.31], [0.57, 2.6, 26.31], [0.57, 13.94, 0.34], [4.44, 13.94, 0.34], [0.96, 11.7, 1.7], [4.05, 11.7, 1.7], [2.51, 7.77, 1.78], [5.85, 7.82, 1.91], [5.85, 11.6, 24.75], [2.51, 11.55, 24.88], [0.96, 7.92, 24.96], [4.05, 7.92, 24.96], [4.44, 10.16, 26.31], [0.57, 10.16, 26.31], [2.51, 5.13, 0.21], [5.85, 4.46, 0.3], [0.84, 1.82, 1.82], [4.18, 1.82, 1.82], [0.84, 5.6, 24.84], [4.18, 5.6, 24.84], [5.85, 0.68, 26.36], [2.51, 1.35, 26.45], [2.51, 12.69, 0.21], [5.85, 12.02, 0.3], [0.84, 9.38, 1.82], [4.18, 9.38, 1.82], [0.84, 13.16, 24.84], [4.18, 13.16, 24.84], [5.85, 8.24, 26.36], [2.51, 8.91, 26.45], [0.83, 2.87, 4.03], [4.18, 2.87, 4.03], [2.51, 6.61, 4.14], [5.85, 6.58, 4.14], [4.18, 0.66, 5.46], [0.84, 0.66, 5.46], [5.85, 4.37, 5.51], [2.51, 4.37, 5.55], [4.18, 6.99, 7.82], [0.83, 6.99, 7.82], [5.85, 3.14, 7.87], [2.52, 3.14, 7.87], [0.84, 4.79, 9.2], [4.19, 4.76, 9.22], [5.86, 0.94, 9.3], [2.52, 0.94, 9.3], [0.81, 3.52, 11.41], [4.18, 3.6, 11.56], [5.83, 7.24, 11.59], [2.53, 7.24, 11.6], [2.08, 4.95, 13.01], [6.29, 4.98, 13.02], [6.13, 1.22, 13.69], [2.24, 1.2, 13.68], [5.63, 3.46, 14.92], [2.63, 3.43, 15.04], [4.13, 7.41, 15.15], [0.82, 7.35, 15.27], [5.79, 4.72, 17.34], [2.51, 4.7, 17.35], [4.2, 0.97, 17.46], [0.84, 0.98, 17.47], [2.54, 6.9, 18.8], [5.85, 6.92, 18.8], [0.83, 3.2, 18.83], [4.19, 3.2, 18.87], [2.51, 0.59, 21.12], [5.86, 0.58, 21.15], [0.84, 4.43, 21.19], [4.19, 4.43, 21.2], [5.86, 2.79, 22.52], [2.51, 2.83, 22.52], [0.83, 6.64, 22.63], [4.19, 6.64, 22.63], [0.83, 10.42, 4.03], [4.18, 10.42, 4.03], [2.5, 14.17, 4.14], [5.86, 14.13, 4.14], [4.18, 8.21, 5.46], [0.84, 8.22, 5.46], [5.86, 11.93, 5.5], [2.51, 11.93, 5.54], [4.18, 14.55, 7.78], [0.84, 14.55, 7.82], [5.84, 10.7, 7.86], [2.51, 10.7, 7.87], [0.83, 12.34, 9.2], [4.18, 12.3, 9.19], [5.86, 8.49, 9.29], [2.5, 8.49, 9.3], [0.87, 11.09, 11.44], [4.18, 11.12, 11.56], [5.7, 14.79, 11.64], [2.67, 14.79, 11.63], [2.27, 12.55, 12.98], [6.1, 12.52, 12.99], [6.16, 8.73, 13.67], [2.21, 8.76, 13.68], [5.7, 10.98, 15.03], [2.79, 11.0, 14.9], [4.22, 14.95, 15.13], [0.85, 14.87, 15.25], [5.85, 12.26, 17.36], [2.56, 12.28, 17.34], [4.17, 8.54, 17.48], [0.83, 8.49, 17.52], [2.5, 14.48, 18.8], [5.83, 14.46, 18.81], [0.83, 10.74, 18.86], [4.17, 10.76, 18.88], [2.5, 8.14, 21.11], [5.85, 8.15, 21.16], [0.84, 12.0, 21.21], [4.16, 11.98, 21.2], [5.85, 10.35, 22.52], [2.5, 10.38, 22.52], [0.83, 14.21, 22.64], [4.18, 14.2, 22.63], [0.83, 6.3, 2.59], [4.18, 6.3, 2.59], [5.85, 4.37, 3.2], [2.51, 4.4, 3.32], [2.51, 1.3, 3.83], [5.86, 1.3, 3.88], [4.18, 5.96, 5.7], [0.84, 5.96, 5.7], [4.19, 2.86, 6.3], [0.84, 2.86, 6.3], [5.86, 0.94, 7.03], [2.51, 0.94, 7.04], [5.85, 5.4, 7.65], [2.51, 5.41, 7.66], [0.84, 2.5, 9.44], [4.19, 2.51, 9.51], [4.18, 6.97, 10.08], [0.8, 6.99, 10.13], [5.87, 5.07, 10.8], [2.5, 5.07, 10.8], [5.86, 1.99, 11.52], [2.51, 1.99, 11.51], [0.81, 6.9, 13.06], [4.16, 2.44, 13.52], [0.82, 3.11, 13.65], [2.52, 5.76, 15.13], [5.81, 5.76, 15.17], [2.51, 1.27, 15.93], [5.95, 1.42, 15.96], [0.82, 3.19, 16.51], [4.22, 3.17, 16.62], [4.16, 6.29, 17.14], [0.84, 6.26, 17.22], [2.51, 1.62, 19.0], [5.88, 1.61, 18.99], [2.52, 4.71, 19.62], [5.88, 4.7, 19.6], [0.83, 6.64, 20.35], [4.2, 6.62, 20.37], [0.84, 2.18, 20.96], [4.19, 2.16, 20.96], [5.86, 5.08, 22.77], [2.51, 5.08, 22.82], [2.51, 0.62, 23.34], [5.85, 0.59, 23.46], [0.83, 2.52, 24.07], [4.18, 2.52, 24.07], [0.83, 13.86, 2.59], [4.18, 13.86, 2.58], [5.85, 11.93, 3.19], [2.51, 11.96, 3.32], [2.51, 8.86, 3.83], [5.85, 8.86, 3.89], [4.18, 13.51, 5.68], [0.84, 13.52, 5.7], [4.18, 10.41, 6.29], [0.83, 10.42, 6.3], [5.85, 8.49, 7.03], [2.51, 8.49, 7.04], [5.86, 12.95, 7.64], [2.51, 12.96, 7.65], [0.84, 10.06, 9.45], [4.18, 10.05, 9.49], [4.19, 14.51, 10.01], [0.87, 14.55, 10.12], [5.85, 12.61, 10.75], [2.51, 12.61, 10.75], [5.85, 9.52, 11.5], [2.51, 9.52, 11.5], [0.88, 14.46, 13.04], [4.19, 13.8, 13.16], [4.21, 9.88, 13.51], [0.86, 10.72, 13.72], [2.53, 13.29, 15.18], [5.85, 13.31, 15.16], [2.41, 8.97, 15.95], [5.85, 8.81, 15.92], [4.14, 10.72, 16.64], [4.19, 13.84, 17.16], [0.83, 13.74, 17.21], [2.48, 9.18, 18.98], [5.85, 9.18, 19.01], [2.48, 12.27, 19.6], [5.85, 12.26, 19.63], [0.83, 14.2, 20.36], [4.16, 14.18, 20.36], [0.83, 9.74, 20.95], [4.17, 9.72, 20.97], [5.85, 12.64, 22.76], [2.5, 12.64, 22.83], [2.51, 8.18, 23.34], [5.85, 8.15, 23.46], [0.83, 10.08, 24.07], [4.18, 10.08, 24.07], [4.18, 6.12, 13.06]], "top_of_the_easiest_route_A": [[0.57, 6.38, 0.34], [4.44, 6.38, 0.34], [0.96, 4.14, 1.7], [4.05, 4.14, 1.7], [2.51, 0.21, 1.78], [5.85, 0.26, 1.91], [5.85, 4.04, 24.75], [2.51, 3.99, 24.88], [0.96, 0.36, 24.96], [4.05, 0.36, 24.96], [4.44, 2.61, 26.31], [0.57, 2.6, 26.31], [0.57, 13.94, 0.34], [4.44, 13.94, 0.34], [0.96, 11.7, 1.7], [4.05, 11.7, 1.7], [2.51, 7.77, 1.78], [5.85, 7.82, 1.91], [5.85, 11.6, 24.75], [2.51, 11.55, 24.88], [0.96, 7.92, 24.96], [4.05, 7.92, 24.96], [4.44, 10.16, 26.31], [0.57, 10.16, 26.31], [2.51, 5.13, 0.21], [5.85, 4.46, 0.3], [0.84, 1.82, 1.82], [4.18, 1.82, 1.82], [0.84, 5.6, 24.84], [4.18, 5.6, 24.84], [5.85, 0.68, 26.36], [2.51, 1.35, 26.45], [2.51, 12.69, 0.21], [5.85, 12.02, 0.3], [0.84, 9.38, 1.82], [4.18, 9.38, 1.82], [0.84, 13.16, 24.84], [4.18, 13.16, 24.84], [5.85, 8.24, 26.36], [2.51, 8.91, 26.45], [0.82, 2.87, 4.02], [4.18, 2.87, 4.02], [2.5, 6.61, 4.14], [5.85, 6.58, 4.14], [4.18, 0.66, 5.44], [0.83, 0.66, 5.45], [5.85, 4.37, 5.5], [2.5, 4.38, 5.54], [4.18, 6.99, 7.78], [0.82, 7.0, 7.83], [5.83, 3.14, 7.86], [2.5, 3.15, 7.85], [0.82, 4.81, 9.18], [4.18, 4.77, 9.18], [5.84, 0.93, 9.3], [2.49, 0.93, 9.23], [0.74, 3.63, 11.41], [4.27, 3.69, 11.56], [5.71, 7.24, 11.63], [2.63, 7.21, 11.63], [2.22, 4.98, 12.99], [6.12, 5.0, 12.94], [6.16, 1.21, 13.64], [2.24, 1.23, 13.73], [5.71, 3.37, 15.02], [2.66, 3.46, 15.04], [4.2, 7.44, 15.08], [0.84, 7.31, 15.22], [5.92, 4.69, 17.34], [2.51, 4.72, 17.35], [4.2, 0.96, 17.48], [0.84, 1.03, 17.49], [2.54, 6.91, 18.77], [5.85, 6.91, 18.77], [0.84, 3.21, 18.84], [4.19, 3.2, 18.88], [2.51, 0.58, 21.12], [5.86, 0.58, 21.16], [0.85, 4.44, 21.19], [4.18, 4.43, 21.2], [5.86, 2.79, 22.52], [2.51, 2.83, 22.52], [0.84, 6.64, 22.62], [4.19, 6.64, 22.62], [0.83, 10.43, 4.03], [4.18, 10.43, 4.03], [2.5, 14.17, 4.13], [5.85, 14.13, 4.14], [4.17, 8.22, 5.46], [0.84, 8.22, 5.47], [5.85, 11.93, 5.5], [2.5, 11.93, 5.54], [4.18, 14.55, 7.78], [0.83, 14.55, 7.82], [5.84, 10.7, 7.87], [2.51, 10.7, 7.87], [0.86, 12.35, 9.19], [4.15, 12.3, 9.21], [5.86, 8.5, 9.3], [2.49, 8.49, 9.31], [0.79, 11.09, 11.41], [4.19, 11.14, 11.58], [5.66, 14.77, 11.66], [2.68, 14.7, 11.68], [2.1, 12.61, 13.06], [6.12, 12.57, 13.01], [6.14, 8.79, 13.67], [2.21, 8.75, 13.64], [5.72, 11.01, 15.03], [2.62, 10.96, 15.04], [4.11, 14.95, 15.12], [0.88, 14.96, 15.27], [5.86, 12.27, 17.35], [2.48, 12.24, 17.44], [4.19, 8.53, 17.45], [0.84, 8.55, 17.46], [2.53, 14.47, 18.8], [5.83, 14.46, 18.78], [0.83, 10.74, 18.85], [4.2, 10.75, 18.89], [2.51, 8.14, 21.11], [5.87, 8.14, 21.16], [0.84, 11.99, 21.21], [4.19, 11.98, 21.21], [5.86, 10.35, 22.52], [2.51, 10.38, 22.52], [0.83, 14.2, 22.63], [4.19, 14.2, 22.64], [0.83, 6.3, 2.58], [4.18, 6.3, 2.59], [5.85, 4.37, 3.19], [2.51, 4.4, 3.32], [2.5, 1.3, 3.83], [5.85, 1.3, 3.88], [4.18, 5.95, 5.68], [0.83, 5.96, 5.7], [4.18, 2.86, 6.29], [0.82, 2.87, 6.3], [5.84, 0.94, 7.03], [2.5, 0.95, 7.01], [5.86, 5.4, 7.64], [2.5, 5.42, 7.65], [0.84, 2.52, 9.47], [4.16, 2.52, 9.52], [4.17, 6.96, 10.02], [0.81, 6.99, 10.15], [5.88, 5.1, 10.71], [2.5, 5.03, 10.76], [5.79, 1.97, 11.48], [0.82, 6.9, 13.0], [4.19, 6.19, 13.15], [4.17, 2.41, 13.49], [0.84, 3.14, 13.62], [2.6, 5.78, 15.14], [6.8, 5.36, 15.05], [2.53, 1.3, 15.94], [5.85, 1.21, 15.88], [0.84, 3.22, 16.51], [4.2, 3.18, 16.66], [4.24, 6.27, 17.08], [0.84, 6.27, 17.19], [2.52, 1.62, 19.01], [5.85, 1.6, 19.03], [2.52, 4.72, 19.61], [5.87, 4.71, 19.61], [0.84, 6.64, 20.34], [4.19, 6.64, 20.35], [0.84, 2.17, 20.96], [4.19, 2.16, 20.98], [5.85, 5.08, 22.77], [2.51, 5.08, 22.82], [2.51, 0.62, 23.34], [5.86, 0.58, 23.47], [0.83, 2.52, 24.07], [4.18, 2.52, 24.07], [0.83, 13.86, 2.58], [4.18, 13.86, 2.58], [5.85, 11.93, 3.19], [2.51, 11.96, 3.32], [2.5, 8.86, 3.83], [5.85, 8.86, 3.88], [4.18, 13.51, 5.68], [0.83, 13.52, 5.7], [4.18, 10.42, 6.3], [0.83, 10.43, 6.3], [5.86, 8.5, 7.04], [2.5, 8.5, 7.04], [5.83, 12.96, 7.64], [2.51, 12.97, 7.64], [0.82, 10.06, 9.43], [4.18, 10.05, 9.51], [4.14, 14.53, 10.01], [0.88, 14.59, 10.16], [5.81, 12.64, 10.76], [2.49, 12.58, 10.82], [5.87, 9.54, 11.5], [2.5, 9.54, 11.5], [0.84, 14.58, 13.01], [4.12, 13.66, 13.22], [4.17, 9.95, 13.56], [0.85, 10.68, 13.61], [5.77, 13.35, 15.16], [2.51, 8.8, 15.89], [5.87, 8.82, 15.9], [0.88, 10.74, 16.54], [4.15, 10.77, 16.65], [4.12, 13.8, 17.1], [0.88, 13.87, 17.24], [2.52, 9.17, 19.0], [5.86, 9.17, 19.03], [2.51, 12.26, 19.65], [5.86, 12.27, 19.62], [0.84, 14.19, 20.36], [4.19, 14.18, 20.37], [0.84, 9.72, 20.97], [4.19, 9.72, 20.98], [5.86, 12.64, 22.77], [2.51, 12.64, 22.83], [2.51, 8.18, 23.34], [5.85, 8.15, 23.46], [0.83, 10.08, 24.07], [4.18, 10.08, 24.07], [2.51, 1.97, 11.49]]}, "notes_on_the_results": {"doubts": ["For Zn in place of Si, with one Si vacancy, at the boundary: its route along [-101] passes a form with an atom on another element's site, and such routes weren't sought systematically."]}, "run_times": ["search for forms and paths on the learned potential PET-MAD (223 atoms): 18,372 s on 16 vCPUs (AMD EPYC 9755).", "r²SCAN relaxations of forms, paths and saddles in the DFT code, 35 runs (223 atoms): 19 to 210 s each on one H100.", "force constants on the learned potential PET-MAD, from which DFT's optimiser starts, 32 runs (223 atoms): 94 to 806 s each on 8 vCPUs (AMD EPYC 9755).", "search for forms and paths on the learned potential PET-MAD, 16 runs (95 to 223 atoms): 2 to 1,542 s each on 8 vCPUs (AMD EPYC, AMD EPYC 9755, Intel Xeon).", "r²SCAN single point, with a search for lower electronic states, in the DFT code, 20 runs (223 atoms): 54 to 64 s each on one H100.", "PBEsol stresses of the perfect crystal, for its lattice, in the DFT code (8 atoms): 54 s on 16 vCPUs (AMD EPYC).", "PBEsol single point, with a search for lower electronic states, in the DFT code, 6 runs (223 atoms): 28 to 29 s each on one H100.", "RPBE stresses of the perfect crystal, for its lattice, in the DFT code (8 atoms): 49 s on 16 vCPUs (AMD EPYC).", "RPBE single point, with a search for lower electronic states, in the DFT code, 6 runs (223 atoms): 29 s each on one H100.", "r²SCAN single point, with a search for lower electronic states, in the DFT code (224 atoms): 55 s on one H200.", "PBEsol single point, with a search for lower electronic states, in the DFT code (224 atoms): 27 s on one H200.", "RPBE single point, with a search for lower electronic states, in the DFT code (224 atoms): 39 s on one H200.", "r²SCAN relaxations of forms, paths and saddles in the DFT code, 21 runs (95 atoms): 158 to 685 s each on 8 vCPUs (AMD EPYC 9755).", "r²SCAN single point, with a search for lower electronic states, in the DFT code, 9 runs (95 to 96 atoms): 413 to 760 s each on 8 vCPUs (AMD EPYC, AMD EPYC 9755).", "PBEsol single point, with a search for lower electronic states, in the DFT code, 4 runs (95 to 96 atoms): 172 to 265 s each on 8 vCPUs (AMD EPYC, AMD EPYC 9755).", "RPBE single point, with a search for lower electronic states, in the DFT code, 4 runs (95 to 96 atoms): 156 to 314 s each on 8 vCPUs (AMD EPYC, AMD EPYC 9755)."]}